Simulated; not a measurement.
{"reaction": "CuCl(PMe3) → CuCl + PMe3", "what": "Loss of PMe3 from chloro(trimethylphosphine)copper as a neutral molecule, in the gas", "ligands": {"PMe3": "trimethylphosphine"}, "about": "Each species is calculated as one uncharged molecule in vacuum, in its lowest form found, whatever its form in a real solid, liquid or vapour. Molecules are chosen to fill series, and some have never been made.", "series": ["Loss of PMe3 from MCl(PMe3) as a neutral molecule, in the gas", "Loss of L from CuClL as a neutral molecule, in the gas", "Loss of PMe3 from Cu(PMe3)Z as a neutral molecule, in the gas"], "method": {"program": "The DFT code, in Gaussian basis sets, with all electrons and scalar relativity (X2C).", "structures": "Shapes, conformers and spins were searched with the learned potential OrbMol-v2. The lowest few of each spin were then relaxed in PBE0-D3(BJ), which also gave the harmonic vibrations. That used x2c-TZVPPall on C and H, and the energies' basis on other atoms.", "energies": "Single points on those structures, each with a search for lower electronic states, in x2c-TZVPPall (quadruple zeta from K on) with added diffuse functions, and with no counterpoise correction. Open shells are unrestricted, and so is a singlet where that lowers it. Each species has the spin that is lowest in ωB97M-V, which is the main method. ωB97M(2) is a double hybrid. Its second-order term can fail badly for a partly filled d shell, above all in the first row.", "CCSD(T)": "On restricted Hartree–Fock orbitals, in x2c-TZVPPall, plus MP2's change on going to x2c-QZVPPall with added diffuse functions. Hf to Hg instead have cc-pwCVTZ-PP and cc-pwCVQZ-PP, with core potentials. The valence is correlated, with any shells just under it, and the rest is frozen. It isn't extrapolated to a complete basis.", "thermal_terms": "An ideal gas at 1 bar, of rigid rotors with PBE0-D3(BJ)'s unscaled harmonic vibrations. The entropy of modes under about 100 cm⁻¹ is damped by Grimme's formula. Only one conformer counts, so entropies and free energies of floppy molecules are rough. All the methods share these terms, and the spin–orbit shift.", "charges_and_bond_orders": "Intrinsic charges and spin populations come from the DFT code's own form of intrinsic atomic orbitals, and bond orders are Wiberg–Mayer indices in similar orbitals.", "spin_orbit_coupling": "Only degenerate radicals' first-order lowering is counted, from their PBE0 orbitals, or for a free atom from the DFT code's built-in PBE atom."}, "check_against_measurements": "On 25 measured binding enthalpies of neutral ligands (mostly CO on transition metals, and amines and ethers on group 13), ωB97M-V is off by a mean of 13 kJ/mol (12%), and misses the marks that were set beforehand. Its changes between like molecules are 52% off, and 23 of the 27 clear ones have the right sign. The other methods' mean errors are PBE0-D3(BJ) 14% (a miss), r²SCAN-D4 17% (a miss), ωB97M(2) 27% (a miss), CCSD(T) 9.9% on 18. CCSD(T)'s leaves out 2 cases with a free Cu atom or opposed spins, withheld by a rule made after this check showed that such values can be far off.", "check_of_the_search": "Of 139 random reactions that were searched again, with 2.5 times the effort and other random starts, 0 of 263 species and 2 of 32 saddles came out over 4 kJ/mol lower. The largest fall in a barrier was 41 kJ/mol (13%). The reaction enthalpies moved by a mean of 0.1 kJ/mol (0.04%). That leaves out 1 whose repeat hadn't ended.", "doubts": ["Some of these results are doubtful; see the notes after them."], "products_less_reactants": {"enthalpy_at_298_K_kJ_per_mol": {"ωB97M-V": 208.4, "PBE0-D3(BJ)": 222.8, "r²SCAN-D4": 250.0, "ωB97M(2)": 241.2, "CCSD(T)": 234.2}, "agreement": "The 5 values agree on its sign. They span 42 kJ/mol, or 20% of ωB97M-V's.", "its_parts_kJ_per_mol": {"ωB97M-V electronic energy": 214.8, "spin–orbit shift": 0.0, "PBE0-D3(BJ) zero-point energy": -6.4, "heating to 298 K": 0.0}, "PBE0-D3(BJ)_entropy_at_298_K_J_per_mol_K": 149, "ωB97M-V_Gibbs_energy_at_1_bar_kJ_per_mol": {"298 K": 164, "500 K": 132, "700 K": 101}, "D3(BJ)_dispersion's_part_of_PBE0's_value_kJ_per_mol": 11.3}, "the_broken_bond_in_PBE0-D3(BJ)": {"ligand": "PMe3", "distances_Å": {"Cu–P": 2.143}, "bond_order": 0.52, "relaxed_force_constant_N_per_m": 169, "ligand's_intrinsic_charge_e": 0.23, "ligand's_Bader_charge_e": 0.28, "electronic_energy_to_part_the_unrelaxed_fragments_kJ_per_mol": 236, "their_relaxation_afterwards_kJ_per_mol": {"the rest": -1, "the ligand": -6}}, "ceilings_on_the_rate": {"method": "A rough ceiling, as no path was searched: the equilibrium constant, times the rate at which the two products would rejoin if every collision of hard spheres 5 Å across did so, and at most kT/h. A barrier to rejoining, a change of spin or the need to line up makes the real rate lower, perhaps by powers of ten. It's the forward rate alone, in the high-pressure limit, so a small molecule at a reactor's pressure can be far slower, and a surface far faster. The rates aren't checked against measurements, and an error of 10 kJ/mol changes one 8-fold at 300 °C. The methods share their entropies, whose error can be tenfold too, and isn't in the spread.", "200 °C": {"log10_of_the_rate_per_s": {"ωB97M-V": -5.3, "PBE0-D3(BJ)": -6.9, "r²SCAN-D4": -9.9, "ωB97M(2)": -8.9, "CCSD(T)": -8.1}, "spread_across_methods_in_powers_of_ten": 4.6, "in_ωB97M-V": {"set_by": "the products' parting", "ΔH_kJ_per_mol": 207, "log10_of_the_prefactor_of_exp(−ΔH/RT)_per_s": 17.5}}, "300 °C": {"log10_of_the_rate_per_s": {"ωB97M-V": -1.3, "PBE0-D3(BJ)": -2.6, "r²SCAN-D4": -5.1, "ωB97M(2)": -4.3, "CCSD(T)": -3.6}, "spread_across_methods_in_powers_of_ten": 3.8, "in_ωB97M-V": {"set_by": "the products' parting", "ΔH_kJ_per_mol": 206, "log10_of_the_prefactor_of_exp(−ΔH/RT)_per_s": 17.5}}, "400 °C": {"log10_of_the_rate_per_s": {"ωB97M-V": 1.5, "PBE0-D3(BJ)": 0.4, "r²SCAN-D4": -1.7, "ωB97M(2)": -1.0, "CCSD(T)": -0.5}, "spread_across_methods_in_powers_of_ten": 3.2, "in_ωB97M-V": {"set_by": "the products' parting", "ΔH_kJ_per_mol": 204, "log10_of_the_prefactor_of_exp(−ΔH/RT)_per_s": 17.4}}}, "species": [{"species": "CuCl(PMe3)", "name": "chloro(trimethylphosphine)copper", "formula": "C3H9ClCuP", "spin": "singlet", "starts_relaxed": {"by the learned potential": 40, "by DFT, until clearly higher": 1}, "in_PBE0-D3(BJ)": {"bonds_to_the_centre": [{"ligand": "Cl", "count": 1, "distances_Å": {"Cu–Cl": 2.079}, "bond_order": 0.48, "relaxed_force_constant_N_per_m": 215, "ligand's_intrinsic_charge_e": -0.7}, {"ligand": "PMe3", "count": 1, "distances_Å": {"Cu–P": 2.143}, "bond_order": 0.52, "relaxed_force_constant_N_per_m": 169, "ligand's_intrinsic_charge_e": 0.23}], "angles_degrees": {"Cl–Cu–P": [180]}, "centre's_charge_e": {"intrinsic": 0.47, "Bader": 0.38}, "dipole_moment_D": 8.98, "highest_filled_level_eV": -6.77, "orbital_gap_eV": 6.15, "zero_point_energy_kJ_per_mol": 304.3, "entropy_at_298_K_J_per_mol_K": 403, "strongest_harmonic_infrared_bands_[cm⁻¹,km/mol]": [[337, 32], [962, 46], [978, 104], [1314, 28], [1459, 25]], "atoms_Å": "Cu 0.000 0.000 0.000; Cl 0.503 -1.899 0.682; C 0.821 2.892 -1.489; P -0.525 1.957 -0.698; C -1.121 3.101 0.586; C -1.850 2.009 -1.944; H 0.475 3.876 -1.814; H 1.642 3.013 -0.783; H 1.192 2.337 -2.350; H -1.371 4.074 0.159; H -2.004 2.679 1.066; H -0.350 3.227 1.346; H -2.753 1.559 -1.532; H -2.064 3.036 -2.247; H -1.550 1.430 -2.818"}}, {"species": "CuCl", "name": "copper monochloride", "formula": "ClCu", "spin": "singlet", "spins_tried": ["singlet", "triplet"], "starts_relaxed": {"by the learned potential": 14, "by DFT, until clearly higher": 2}, "in_PBE0-D3(BJ)": {"bonds_to_the_centre": [{"ligand": "Cl", "count": 1, "distances_Å": {"Cu–Cl": 2.05}, "bond_order": 0.71, "relaxed_force_constant_N_per_m": 229, "ligand's_intrinsic_charge_e": -0.6}], "centre's_charge_e": {"intrinsic": 0.6, "Bader": 0.56}, "dipole_moment_D": 4.89, "highest_filled_level_eV": -7.52, "orbital_gap_eV": 4.52, "zero_point_energy_kJ_per_mol": 2.5, "entropy_at_298_K_J_per_mol_K": 237, "strongest_harmonic_infrared_bands_[cm⁻¹,km/mol]": [[414, 19]], "atoms_Å": "Cu 0.000 0.000 0.000; Cl -1.298 -1.571 -0.228"}}, {"species": "PMe3", "name": "trimethylphosphine", "formula": "C3H9P", "smiles": "CP(C)C", "spin": "singlet"}], "notes_on_the_results": {"doubts": ["ωB97M-V's reaction energy is 26 kJ/mol below CCSD(T)'s 241 (both electronic), so the main value is unsure."]}, "run_times": ["search over shapes, conformers and spins, with the learned potential OrbMol-v2, 3 runs (2 to 15 atoms): 16 to 60 s each on 4 vCPUs (AMD EPYC).", "PBE0-D3(BJ) relaxations and vibrations, in the DFT code (15 atoms): 161 s on 8 vCPUs (AMD EPYC).", "single points in four functionals, with PBE0's charges and bond orders, in the DFT code (15 atoms): 111 s on 8 vCPUs (AMD EPYC).", "PBE0-D3(BJ) relaxations and vibrations, in the DFT code, 2 runs (2 to 13 atoms): 23 to 40 s each on 4 vCPUs (AMD EPYC).", "single points in four functionals, with PBE0's charges and bond orders, in the DFT code, 2 runs (2 to 13 atoms): 56 to 79 s each on 4 vCPUs (AMD EPYC).", "CCSD(T) in a triple-zeta basis, and MP2 in a quadruple-zeta one, in the DFT code, 2 runs (13 to 15 atoms): 18 to 250 s each on 16 vCPUs (AMD EPYC).", "CCSD(T) in a triple-zeta basis, and MP2 in a quadruple-zeta one, in the DFT code (2 atoms): 8 s on 4 vCPUs (AMD EPYC).", "PBE0-D3(BJ) single points of the two unrelaxed fragments, in the DFT code (2 atoms): 12 s on 4 vCPUs (AMD EPYC)."]}